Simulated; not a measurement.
{"film": "amorphous Y₂Si₂O₇", "guest": "Sn", "charge": "+2", "method": "Plane-wave PAW DFT in our DFT code, at Γ, in fixed periodic cells with one added atom of the guest. Many starts were proposed by a learned potential, and r²SCAN found every structure here, with a cutoff of 330 eV, coarse grids and a held total spin. Energies are single points at those structures, with a free spin and the program's search for lower electronic states, in r²SCAN, r²SCAN+rVV10 and PBEsol at 570 eV, and in HSE06 and DD-PBE0 at 510 eV. (The cutoffs are smooth, and the program's warnings quote their upper ends, 10% higher.) Another method may prefer another site, spin or path than r²SCAN's. DD-PBE0 is PBE0 with 1/ε∞ of exact exchange, here 0.32. A full shell with a wide gap was tested for a magnetic state only in r²SCAN. There is no spin–orbit coupling, and no thermal or zero-point term. A cell's highest filled and lowest empty Kohn–Sham levels are given where they lie at the guest, shifted for its images, which can put them outside the gap.", "cells": "The film is modelled by 5 periodic cells, with no surface, which were chosen from 8 for a low energy and a wide gap. They were quenched from the melt, with springs to keep hot anions from pairing: 5 by the learned potential NEP89, under 1 GPa, at a median of about 9 K/ps. The learned potential PET-MAD-S 1.6 then annealed each briefly and kept whichever of 210 or more local disturbances lowered it, and r²SCAN+rVV10 relaxed it to zero stress. This record uses 2 of them.", "check_against_measurements": "This film and charge haven't been checked. In the method's main check, which it missed, singly charged ions' barriers in SiO₂ and As₂Se₃ were about a quarter too low. Six looser comparisons were from 56% too low to 31% too high, and four disputed or doubtful measurements were missed by factors of 2 to 9.", "known_errors": "Cells' barriers scatter by a median 21% of their mean. A missed chain leaves a barrier too high, and a missed site too low. Searched twice as hard from another seed, 11 barriers under 2.8 eV moved by a mean of 7% (37% at worst). Higher ones are usually too high: 11 moved by a mean of 12% (39% at worst), mostly downwards. The RPA, at r²SCAN's structures, differed from 113 full shells' barriers by a mean of 4%, and VASP's r²SCAN from 14 barriers by 1%. In cells four times as large, 9 barriers at charge +1 moved by a mean of 1.4%, and 3 other saddles weren't found again. Real films have rarer and deeper traps, and other defects, than a few small cells do.", "film_alone": {"atoms_in_a_cell": {"O": 70, "Si": 20, "Y": 20}, "density_g_per_cm3": 4.04, "r²SCAN_permittivity_at_Γ_as_a_median_of_three_cells": {"static": 10.99, "optical": 3.09}, "gap_at_Γ_eV": {"r²SCAN": 4.9, "r²SCAN+rVV10": 4.79, "PBEsol": 4.26, "HSE06": 6.02, "DD-PBE0": 7.46}}, "definitions": "A cell's barrier is the highest top on the lowest chain of hops found that takes the guest from its lowest site to a site at least 10 Å away, and counts from the lowest site. The search, in r²SCAN, pulled the guest from the low sites in many directions, ran elastic bands between some of them, converged the saddles that mattered, and relaxed to both sides of each. The other methods were run only at the first site and r²SCAN's one or two highest tops, so they can miss their own highest. It's that atom's own barrier, with no field and no other defect. The charge is the whole cell's, and the barrier has no correction for its images. The film's strain energy is that of its atoms as they stand, with the guest taken away, over the untouched film. Its lasting change compares the last site with the first, each emptied and relaxed. Two of the film's atoms count as bonded up to 0.33 Å over their covalent radii's sum, unless both are Si, Ge, B or P and they share two or more N, O or C neighbours. A bond is listed as broken or made only if their distance also changes by over 0.5 Å, and a metal's contacts with metals, Si or Ge aren't listed.", "this_charge's_mean_energy_over_the_stablest_at_mid-gap_eV": {"r²SCAN": 0.0, "HSE06": 0.0}, "methods_spread_percent_of_r²SCAN's": 12, "methods_agree_on_the_cells'_order": true, "by_cell": {"cell 1": {"search": "19 paths that a learned potential proposed, 432 pulls (5 of them drawing together atoms of the film that had lost a bond) and 16 bands met 207 sites and 83 converged saddles, in 22,160 force calls, of which the last 7,507 gained little or nothing. It had gone on from a lower site that was found after it first ended.", "r²SCAN": {"lowest_site": {"film's_bonds_changed": {"broken": {"Y–O": 9, "Si–O": 1}, "made": {"Y–O": 5, "Si–O": 1}}, "neighbours_Å": "O 2.04, O 2.18, O 2.36, O 2.43", "guest's_Bader_charge_e": 1.4, "cell's_moment_μB": 0, "highest_filled_level": {"over_the_film's_valence_edge_eV": 0.8, "share_on_the_guest": 0.34}, "film's_strain_energy_eV": 2.73, "atoms_within_3.6_Å_of_the_guest_xyz": "O 1.99 0.39 -0.25; O -0.03 0.66 -2.08; O 1.18 -2.04 0.02; O 0.14 2.40 0.32; O -0.44 -1.08 2.41; O -2.49 1.75 0.71; Si -1.42 2.79 0.09; Y -1.15 -2.86 1.27; Si 0.78 -2.99 -1.25; O 0.85 -2.03 -2.57; Y -2.24 0.39 2.50; Si -0.85 1.91 -2.69; Y 2.53 -0.45 -2.29; Y 2.34 2.57 -0.43; Y 3.21 -1.33 0.88; O -2.21 -1.39 -2.47"}, "highest_top": {"distance_from_the_lowest_site_Å": 3.0, "film's_bonds_changed_since_then": {"broken": {"Y–O": 6, "Si–O": 1}, "made": {"Y–O": 7, "Si–O": 1}}, "neighbours_Å": "O 1.90, O 2.08, Y 3.08, Y 3.20", "guest's_Bader_charge_e": 1.38, "cell's_moment_μB": 0, "highest_filled_level": {"over_the_film's_valence_edge_eV": 0.07, "share_on_the_guest": 0.25}, "lowest_empty_level": {"over_the_film's_valence_edge_eV": 2.63, "share_on_the_guest": 0.5}, "film's_strain_energy_eV": 5.03, "atoms_within_3.6_Å_of_the_guest_xyz": "O 1.47 -0.91 0.78; O 0.82 1.89 0.32; O -2.45 0.35 -1.03; O -1.63 -2.11 -0.78; Y -1.05 0.47 -2.86; Si -2.87 -1.06 -0.38; Y 3.00 0.77 0.72; Y -2.03 2.47 0.03; O -1.80 1.80 2.03; O 0.59 -1.16 -3.16; O 2.62 0.90 -2.20; Si 1.55 3.18 -0.33"}, "hops": [{"top_eV": 4.03, "neighbours_at_the_top_Å": "O 2.12, O 2.17, O 2.31, O 2.54", "next_site_eV": 2.92, "neighbours_there_Å": "O 2.01, O 2.13, O 2.25, O 2.54, Y 3.14", "guest_moves_Å": 3.3, "film's_largest_move_Å": 2.6, "lesser_sites_passed": 3}, {"top_eV": 3.37, "neighbours_at_the_top_Å": "O 1.95, O 2.25, O 2.26, Y 2.92", "next_site_eV": 2.54, "neighbours_there_Å": "O 1.97, O 2.19, O 2.22, O 2.50, Y 3.02", "guest_moves_Å": 2.0, "film's_largest_move_Å": 1.6, "lesser_sites_passed": 1}, {"top_eV": 4.28, "neighbours_at_the_top_Å": "O 1.90, O 2.08, Y 3.08, Y 3.20", "next_site_eV": 0.71, "neighbours_there_Å": "O 2.11, O 2.25, O 2.52, O 2.55", "guest_moves_Å": 3.6, "film's_largest_move_Å": 1.5, "lesser_sites_passed": 1}, {"top_eV": 1.14, "neighbours_at_the_top_Å": "O 2.17, O 2.30, O 2.32, O 2.65", "next_site_eV": 0.47, "neighbours_there_Å": "O 2.10, O 2.21, O 2.35", "guest_moves_Å": 0.6, "film's_largest_move_Å": 1.4}, {"top_eV": 3.11, "neighbours_at_the_top_Å": "O 2.03, O 2.14", "next_site_eV": 2.56, "neighbours_there_Å": "O 2.02, O 2.13, O 2.25, Y 3.22", "guest_moves_Å": 3.4, "film's_largest_move_Å": 1.5, "lesser_sites_passed": 1}, {"top_eV": 4.05, "neighbours_at_the_top_Å": "O 2.08, O 2.12, O 2.39, O 2.60, Y 3.38", "next_site_eV": 3.55, "neighbours_there_Å": "O 2.03, O 2.06, O 2.15, Y 2.95", "guest_moves_Å": 3.3, "film's_largest_move_Å": 1.4, "lesser_sites_passed": 3}], "film's_bonds_changed_at_the_end": {"broken": {"Y–O": 12, "Si–O": 1}, "made": {"Y–O": 13, "Si–O": 1}}, "lasting_change_in_the_film_eV": -0.33}}, "cell 2": {"search": "7 paths that a learned potential proposed, 1187 pulls (18 of them drawing together atoms of the film that had lost a bond) and 27 bands met 296 sites and 82 converged saddles, in 40,807 force calls, of which the last 4,640 gained little or nothing.", "r²SCAN": {"lowest_site": {"film's_bonds_changed": {"broken": {"Y–O": 19, "Si–O": 1}, "made": {"Y–O": 19, "Si–O": 2}}, "neighbours_Å": "O 2.17, O 2.23, O 2.25, O 2.37", "guest's_Bader_charge_e": 1.46, "cell's_moment_μB": 0, "highest_filled_level": {"over_the_film's_valence_edge_eV": -0.15, "share_on_the_guest": 0.41}, "film's_strain_energy_eV": 1.79, "atoms_within_3.6_Å_of_the_guest_xyz": "O -1.93 -0.11 -0.99; O -0.28 -0.73 2.09; O -0.16 -2.09 -0.82; O -0.94 1.87 1.10; O -0.47 2.25 -1.46; Si -0.88 2.98 -0.06; O 2.65 0.36 1.77; Y -0.82 -1.48 -2.88; Si -1.54 -1.70 2.44; O -2.31 -2.21 1.12; Si -3.44 0.13 -0.41; Y 1.06 0.78 3.28; Si 0.60 -3.49 -0.52"}, "highest_top": {"distance_from_the_lowest_site_Å": 6.2, "film's_bonds_changed_since_then": {"broken": {"Y–O": 11}, "made": {"Si–O": 1, "Y–O": 11}}, "neighbours_Å": "O 2.17, O 2.37, O 2.43, O 2.44", "guest's_Bader_charge_e": 1.47, "cell's_moment_μB": 0, "highest_filled_level": {"over_the_film's_valence_edge_eV": -0.03, "share_on_the_guest": 0.33}, "lowest_empty_level": {"over_the_film's_valence_edge_eV": 2.93, "share_on_the_guest": 0.53}, "film's_strain_energy_eV": 2.47, "atoms_within_3.6_Å_of_the_guest_xyz": "O 1.99 0.07 0.86; O -2.10 -1.00 -0.47; O 0.83 2.24 0.45; O 0.13 -2.08 -1.26; O -1.71 2.12 0.54; Si -1.52 -2.16 -1.44; Si 1.96 1.69 1.55; Si -0.48 3.04 -0.27; O 0.36 -1.92 2.41; O -0.97 2.46 -1.76; O 2.42 -1.15 -2.01; O 1.39 1.29 3.02; Y -3.43 0.88 -0.54"}, "hops": [{"top_eV": 2.64, "neighbours_at_the_top_Å": "O 2.02, O 2.10, O 2.44, Y 3.03", "next_site_eV": 2.09, "neighbours_there_Å": "O 2.11, O 2.16, O 2.16, O 2.44, Y 2.99", "guest_moves_Å": 2.9, "film's_largest_move_Å": 1.0}, {"top_eV": 2.84, "neighbours_at_the_top_Å": "O 2.10, O 2.27, O 2.30, Y 2.99", "next_site_eV": 1.28, "neighbours_there_Å": "O 2.18, O 2.22, O 2.28, O 2.44, O 2.63", "guest_moves_Å": 3.5, "film's_largest_move_Å": 1.6, "lesser_sites_passed": 3}, {"top_eV": 2.43, "neighbours_at_the_top_Å": "O 2.17, O 2.21, O 2.23, O 2.65, Y 3.19", "next_site_eV": 2.08, "neighbours_there_Å": "O 2.12, O 2.22, O 2.24, O 2.60, Y 3.27", "guest_moves_Å": 0.4, "film's_largest_move_Å": 2.0, "lesser_sites_passed": 1}, {"neighbours_at_the_top_Å": "O 2.17, O 2.37, O 2.43, O 2.44", "next_site_eV": 1.33, "neighbours_there_Å": "O 2.16, O 2.25, O 2.30", "guest_moves_Å": 3.1, "film's_largest_move_Å": 0.6}, {"top_eV": 2.13, "top_is": "a site with next to no barrier beside it", "neighbours_at_the_top_Å": "O 2.13, O 2.31, O 2.37, O 2.38", "next_site_eV": 1.6, "neighbours_there_Å": "O 2.09, O 2.14, O 2.35", "guest_moves_Å": 1.1, "film's_largest_move_Å": 2.9, "lesser_sites_passed": 5}, {"top_eV": 2.42, "neighbours_at_the_top_Å": "O 2.04, O 2.11, O 2.60, O 2.62", "next_site_eV": 2.13, "neighbours_there_Å": "O 2.03, O 2.03, O 2.54, O 2.55, Y 3.25", "guest_moves_Å": 1.9, "film's_largest_move_Å": 0.2}], "film's_bonds_changed_at_the_end": {"broken": {"Y–O": 16}, "made": {"Y–O": 15}}, "lasting_change_in_the_film_eV": 2.62}}}, "doubts": ["Some of these results are doubtful; see the notes after them."], "notes_on_the_results": {"doubts": ["In cell 2 the guest leaves the film damaged, so a lower way probably exists, which may be a collective one."]}, "run_times": ["further relaxations at one charge, in r²SCAN at the searches' cutoff, in our DFT code, 2 runs (111 atoms): 83 to 85 s each on one H100.", "a stretch of the search for hops, in r²SCAN at the searches' cutoff, in our DFT code, 8 runs (111 atoms): 319 to 2,988 s each on one H100.", "searches for saddles and their ends with a learned potential, and not DFT, 6 runs (111 atoms): 361 to 651 s each on one shared H100.", "saddles from proposed paths, in r²SCAN at the searches' cutoff, in our DFT code, 3 runs (111 atoms): 97 to 247 s each on one H100.", "relaxations of the film with the guest taken out, in r²SCAN at the searches' cutoff, in our DFT code, 3 runs (110 atoms): 184 to 477 s each on 4 vCPUs (AMD EPYC 9755).", "single points in r²SCAN, with the search for lower states, in our DFT code, 8 runs (110 to 111 atoms): 84 to 773 s each on 8 vCPUs (AMD EPYC 9755).", "bands that could complete a lower chain, in r²SCAN at the searches' cutoff, in our DFT code, 3 runs (111 atoms): 32 to 41 s each on one H100.", "single points in r²SCAN, then r²SCAN+rVV10, then PBEsol, with the search for lower states, in our DFT code, 5 runs (111 atoms): 120 to 234 s each on 8 vCPUs (AMD EPYC 9755).", "single points in HSE06, then DD-PBE0, with the search for lower states, in our DFT code, 5 runs (111 atoms): 15 to 18 s each on one H100."]}